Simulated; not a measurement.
{"formula": "Rb3Tl2NpSe6", "space_group": "C2/m", "property": "Bader charges", "method": {"name": "r²SCAN+rVV10, with Bader's analysis of the density", "program": "our DFT code", "known_error": "In our tests on over 100 crystals, our DFT code's and VASP's mean charges of an element differed by 0.01 e in the median, and by about 0.3 e at most, in perchlorates, where our DFT code's match a calculation with all the electrons."}, "notes": ["A Bader charge is not an oxidation state: in a salt it's usually smaller, and in an alloy it also counts how the atoms share the space.", "Our own script averages the atoms' charges, and gives any maximum of the density on a bond between two like atoms of a non-metal or metalloid to those atoms.", "Electrons between the atoms, as in an electride, count as an atom's unless the density has a maximum there.", "The values leave out spin–orbit coupling.", "The remaining notes are on the crystal's structure and ground state.", "A partly filled 5f shell has several states in r²SCAN, and a calculation can end in one that is up to 0.1 eV per atom above the lowest, with another gap and another ranking of the magnetic orders.", "The ground state's moments on neptunium are the spins alone, without the orbital moments that spin–orbit coupling brings. The real moments on neptunium, and their order, may be quite different, or they may vanish.", "r²SCAN puts the filled 5f levels of neptunium too high and the empty ones too low, which can close a gap, and then makes its magnetic order unreliable.", "r²SCAN+rVV10 can give a metal moments that are too large, or that the real one lacks, and can choose the wrong order."], "values": {"mean_charges_e": {"Rb": 0.78, "Tl": 0.76, "Np": 1.92, "Se": -0.96}, "mean_basin_volumes_Å3": {"Rb": 28.5, "Tl": 24.1, "Np": 20.6, "Se": 36.3}}, "structure": {"cell": {"a": 7.366, "b": 12.77, "c": 8.27, "beta": 107.05}, "sites": [["Rb", "2a", 0, 0, 0], ["Rb", "4g", 0, 0.3262, 0], ["Tl", "4h", 0, 0.165, 0.5], ["Np", "2d", 0, 0.5, 0.5], ["Se", "4i", 0.2489, 0, 0.7036], ["Se", "8j", 0.2268, 0.3397, 0.6988]], "relaxed_in": "r²SCAN+rVV10", "starting_structure": "a calculated one from the Alexandria database"}, "ground_state": {"method": "r²SCAN+rVV10", "program": "our DFT code", "energy_above_hull_meV_per_atom": 79, "magnetic_order": "ferromagnetic", "kind_of_order_is_decided_in_this_method": false}, "run_times": {"this_property": ["Our DFT code, r²SCAN+rVV10 single point with Bader charges, with its SCF unconverged (24 atoms, 140 k-points, spin-polarised): 27 min on 16 vCPUs (Intel Xeon).", "Our DFT code, r²SCAN+rVV10 single point with Bader charges (24 atoms, 140 k-points, spin-polarised): 68 min on 32 vCPUs (Intel Xeon).", "Together these used 43 vCPU-hours."]}}